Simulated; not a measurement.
{"formula": "Sr3Pd7In2", "space_group": "R-3m", "property": "electric field gradients and quadrupole couplings", "method": {"name": "r²SCAN", "program": "our DFT code", "known_error": "In our tests on 74 crystals, 83 quadrupole couplings of various elements lay typically 10% from the measured ones, and within 25% four times in five, though small ones can be far off."}, "notes": ["The gradients are for atoms at rest. Vzz is the tensor's principal value of largest size. A coupling is the size of eQVzz/h, for the isotope's tabulated quadrupole moment Q (Stone, IAEA, INDC(NDS)-0833, 2021). A site's number counts its element's sites in the structure's order.", "Spin–orbit coupling is left out, which can move the gradients at and beside In. In our tests it moved some heavy elements' by next to nothing, and Bi's in Bi₂Se₃ by over half."], "caution": "Some of these results are doubtful; see the notes after them.", "structure": {"cell": {"a": 5.744, "c": 26.147}, "sites": [["Sr", "3a", 0, 0, 0], ["Sr", "6c", 0, 0, 0.1401], ["Pd", "3b", 0, 0, 0.5], ["Pd", "18h", 0.1657, 0.8343, 0.4153], ["In", "6c", 0, 0, 0.3325]], "relaxed_in": "r²SCAN", "starting_structure": "a calculated one from the Alexandria database"}, "values": {"sites": {"Sr1": {"Vzz_1e21_V_per_m2": 4.03, "asymmetry": 0.0, "isotope": "87Sr", "quadrupole_coupling_size_MHz": 29.7, "highest_NQR_line_MHz": 4.95}, "Sr2": {"Vzz_1e21_V_per_m2": 0.53, "asymmetry": 0.0, "isotope": "87Sr", "quadrupole_coupling_size_MHz": 3.91, "highest_NQR_line_MHz": 0.651}, "Pd1": {"Vzz_1e21_V_per_m2": -7.4, "asymmetry": 0.0, "isotope": "105Pd", "quadrupole_coupling_size_MHz": 118, "highest_NQR_line_MHz": 35.4}, "Pd2": {"Vzz_1e21_V_per_m2": -9.74, "asymmetry": 0.03, "isotope": "105Pd", "quadrupole_coupling_size_MHz": 155, "highest_NQR_line_MHz": 46.6}, "In": {"Vzz_1e21_V_per_m2": -14.7, "asymmetry": 0.0, "Vzz_axis": "along c", "isotope": "115In", "quadrupole_coupling_size_MHz": 274, "highest_NQR_line_MHz": 45.6}}}, "ground_state": {"method": "r²SCAN", "program": "our DFT code", "energy_above_hull_meV_per_atom": 31, "magnetic_order": "none"}, "notes_on_the_results": {"notes": ["By Löwdin's projections, In's p orbital along the axis of Vzz holds 0.81 electrons, and the two across it 0.66 each on average. These counts move charge from anions to cations, so they compare only between sites with like neighbours, and to about 0.03 electron. In our tests an imbalance of under 0.2 electron followed the gradient poorly.", "The gradient at Pd1 and Pd2 is what is left of large parts that cancel. In our repeats of gradients over 0.3 × 10²¹ V/m² that passed our other checks, our DFT code's and VASP's sizes differed by over a quarter at 3 of 36 sites of Pd and 12 of 55 of Pt.", "At Sr1, Sr2, Pd1 and Pd2, a coarser mesh of k-points may change the gradient by up to a quarter, or by 0.04 × 10²¹ V/m² where it is small."]}, "run_times": {"this_property": ["Our DFT code, r²SCAN single point with electric field gradients (12 atoms, 864 k-points): 9 s on 16 vCPUs (AMD EPYC).", "Our DFT code, r²SCAN single point with electric field gradients (12 atoms, 392 k-points): 33 s on 4 vCPUs (Intel Xeon).", "Our DFT code, r²SCAN single point (12 atoms, 392 k-points): 78 s on 4 vCPUs (Intel Xeon).", "Together these used 9.8 vCPU-minutes."]}}